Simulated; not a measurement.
{"formula": "YScO3", "space_group": "P6_3cm", "property": "point defect", "of": {"defect": "Mg on Y's site", "site": ["Y", "4b", "1/3", "2/3", 0.0382]}, "method": {"name": "HSE06 supercell at one k-point, with the atoms held where r²SCAN left them after a search in PBEsol, and corrected for its size", "program": "VASP 6.6.1, with our DFT code for the band gap and the permittivities, and pydefect 0.10.1 for the correction", "known_error": "Only two deep acceptors' levels were checked, which were 0.06 and 0.13 eV deeper than measured; it binds localised holes less deeply than our study in r²SCAN, by up to 2 eV in the widest gaps."}, "notes": ["This Mg has no valence electron left to give once the defect's charge is −1, so at +1 the further holes are on the host's atoms. Only the nearest neighbours are listed, so longer bonds may be left out.", "The remaining notes are on the crystal's structure and ground state.", "The gap in r²SCAN is typically 20 to 30% too narrow, by our tests."], "caution": "Some of these results are doubtful; see the notes after them.", "structure": {"cell": {"a": 6.168, "c": 12.178}, "sites": [["Y", "2a", 0, 0, 0], ["Y", "4b", "1/3", "2/3", 0.0382], ["Sc", "6c", 0.3337, 0, 0.2726], ["O", "2a", 0, 0, 0.2979], ["O", "4b", "1/3", "2/3", 0.2532], ["O", "6c", 0.3081, 0, 0.105], ["O", "6c", 0.3588, 0, 0.4392]], "relaxed_in": "r²SCAN", "starting_structure": "a calculated one from the Materials Project"}, "values": {"host_band_gap_eV": 4.88, "stable_charges": [1, -1], "further_charges_may_be_stable": true, "transition_levels": [{"charges": "+1/-1", "above_valence_band_eV": 0.97, "below_conduction_band_eV": 3.9}]}, "ground_state": {"method": "r²SCAN", "program": "our DFT code", "energy_above_hull_meV_per_atom": 24, "magnetic_order": "none"}, "notes_on_the_results": {"notes": ["Charges from +3 to −1 were calculated, in a supercell of 90 atoms whose images lie 10.7 Å apart. There, at one mean-value k-point, away from Γ, VASP relaxed 17 defect structures with PBEsol, and then, with r²SCAN, the best at each charge that the defect held. A relaxation stops, often at its first step in the second functional, once it is predicted to gain under 4 meV more in the first or 8 meV in the second, and that gain is counted. One that runs out of steps may have up to 50 meV left. The size correction (after Kumagai and Oba) uses a static permittivity of 13.2 to 19.0 by axis. Of two sites it is on the one that is lowest at a charge of −1, by 0.14 eV in PBEsol. Its other charges were started only there, and on another site its levels may differ.", "VASP then ran HSE06 on four of the defect's structures and on the perfect cell, with the atoms held. Those are the states that were stable in r²SCAN or might become so, and the hybrid hasn't tested any other charge. The valence-band top is the perfect cell's highest level, moved by r²SCAN's step from its k-point to the true top, and the gap of 4.9 eV is HSE06's by our DFT code.", "A charge of +2 isn't counted, since in r²SCAN the last carrier at +2 lies on the host, and is repelled by the defect.", "As the Fermi level rises through the gap, the defect's charge seems to go from +2 to +1, then −1. (+2/+1) isn't settled, and came out 0.56 eV above the valence-band top and 4.32 eV below the conduction-band bottom. (+1/−1) lies 0.97 eV above the valence-band top and 3.90 eV below the conduction-band bottom. It takes more than one electron at once (negative U), and there the charge 0 lies 0.28 eV higher.", "Counting from the valence-band top, the study from r²SCAN's energies, in the same gap, has (+2/+1) at 0.68 eV; (+1/0) unsettled at 0.70 eV; (0/−1) at 1.02 eV. That study's energy at a charge of 0 isn't plain r²SCAN's, whose self-interaction tends to spread a carrier. The trapped hole's energy is taken from its orbital, as calculated in the same structure without that carrier. Not all of that study's levels are settled.", "At a charge of −1, it has 6 O at 2.19 to 2.26 Å, where Y had 7 O at 2.29 to 2.62 Å (of which 1 O is now 3.11 Å away). At a charge of +1, it has 6 O at 1.99 to 2.42 Å, where Y had 7 O at 2.29 to 2.62 Å (of which 1 O is now 2.91 Å away), and lies 0.4 Å off the site, and one O atom has moved 1.0 Å towards the defect's site, and two O have formed a bond of 1.53 Å. At a charge of +2, with one unpaired electron and 78% of the atoms' spin on two O, it has 5 O at 1.97 to 2.66 Å, where Y had 7 O at 2.29 to 2.62 Å (of which 2 O are now 2.58 Å away), and lies 0.5 Å off the site, and one O atom has moved 1.4 Å off its site, and two O have formed a bond of 1.44 Å.", "At a charge of +2, HSE06 leaves a force of 1.0 eV/Å, net of any in the perfect cell, on an atom, so that state might gain up to some tenths of an eV by relaxing. With self-interaction taken out, the study in r²SCAN traps a hole 1.02 eV from the valence-band top, at a charge of 0. Methods can differ by half an eV or more on such a carrier, even on one structure.", "HSE06 often makes so wide a gap too narrow, by a few tenths of an eV or, in the widest, by over 2 eV, so levels may lie further from one edge or both than is given, and one just inside the true gap may be missed.", "The remaining notes are on the crystal's structure and ground state.", "Another structure of this formula, one from the Materials Project in space group Pnma, lies 9 meV per atom below the crystal."]}, "run_times": {"this_property": ["Our DFT code, r²SCAN single point (30 atoms, 32 k-points): 16 s on 4 vCPUs (AMD EPYC).", "Our DFT code, HSE06 single point with band energies (30 atoms, 18 k-points, bands at 1 k-point): 80 s on 16 vCPUs (AMD EPYC).", "Our DFT code, r²SCAN single point with band energies (30 atoms, 75 k-points, bands at 4 k-points): 20 s on 4 vCPUs (AMD EPYC).", "Our DFT code, r²SCAN DFPT Γ-point phonons, permittivity and Born charges with their ground state (30 atoms, 32 k-points, further k-points of its own for the field's response): 98 s on 16 vCPUs (AMD EPYC).", "pydefect, finite-size charge corrections, 29 runs: 2 to 4 s each on 4 vCPUs, summing to 69 s.", "Its runs, timed or not, include those on the perfect crystal, and the semilocal search for the defect's structures."]}}